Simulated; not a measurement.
{"formula": "BaPdGe2", "space_group": "Cmcm", "property": "plasma frequency and Fermi velocity", "method": {"name": "r²SCAN", "program": "The DFT code and BoltzTraP2 26.3.1", "known_error": "In our tests on 28 metals, its plasma frequencies missed the measured ones by 13% in the median and were mostly too high, most of all in the magnets Fe and FeSn, at 1.7 and 2.6 times the measured."}, "notes": ["BoltzTraP2 interpolated the bands from 507 irreducible k-points. The sums over the Fermi surface are at 300 K, without spin–orbit coupling. The plasma frequency is Drude's, unscreened. All electrons are taken to have one mean free path λ, which isn't calculated. Correlations that make electrons heavier are left out."], "values": {"plasma_frequency_eV": 4.32, "rms_fermi_velocity_1e5_m_per_s": 5.4, "resistivity_times_mean_free_path_1e-16_ohm_m2": 15.1, "lowest_plasma_frequency_eV": 2.37, "highest_plasma_frequency_eV": 5.49, "resistivity_times_mean_free_path_along_best_axis_1e-16_ohm_m2": 9.31, "resistivity_times_mean_free_path_along_worst_axis_1e-16_ohm_m2": 40.7}, "structure": {"cell": {"a": 4.734, "b": 18.334, "c": 4.343}, "sites": [["Ba", "4c", 0, 0.1075, 0.25], ["Pd", "4c", 0, 0.3193, 0.25], ["Ge", "4c", 0, 0.4608, 0.25], ["Ge", "4c", 0, 0.7505, 0.25]], "relaxed_in": "r²SCAN", "starting_structure": "a calculated one from the Alexandria database"}, "ground_state": {"method": "r²SCAN", "program": "dft", "energy_above_hull_meV_per_atom": 39, "magnetic_order": "none"}, "notes_on_the_results": {"notes": ["The plasma frequency is 5.49 eV along c, 4.51 along a and 2.37 along b, with a root mean square of 4.32. On their own k-mesh, these sums have 0.58 states per eV and atom at the Fermi level.", "The resistivity times λ is 9.31 × 10⁻¹⁶ Ω m² along c, 15.0 along a and 40.7 along b, with a harmonic mean of 15.1.", "The remaining notes are on the crystal's structure and ground state.", "Another structure of this formula, one from Alexandria in space group Pmmn, lies 20 meV per atom below the crystal."]}, "run_times": {"this_property": ["r²SCAN single point with band energies (8 atoms, 280 k-points, bands at 85 k-points): 22 s on 4 vCPUs (Intel Xeon).", "r²SCAN single point with band energies, 4 runs (8 atoms, 280 k-points): from 6 s (bands at 204 k-points) to 20 s (bands at 507 k-points) on 16 vCPUs, summing to 46 s.", "BoltzTraP2, band interpolation and Boltzmann transport, 3 runs (8 atoms, 5 bands): from 4 s (85 irreducible k-points) to 4 s (507 irreducible k-points) on 4 vCPUs (AMD EPYC), summing to 12 s.", "Together these used 15 vCPU-minutes."]}}